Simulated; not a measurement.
{"formula": "GdRuC2", "space_group": "Cmcm", "property": "Bader charges", "method": {"name": "r²SCAN, with Bader's analysis of the density", "program": "our DFT code", "known_error": "In our tests on over 100 crystals, our DFT code's and VASP's mean charges of an element differed by 0.01 e in the median, and by about 0.3 e at most, in perchlorates, where our DFT code's match a calculation with all the electrons."}, "notes": ["A Bader charge is not an oxidation state: in a salt it's usually smaller, and in an alloy it also counts how the atoms share the space.", "Our own script averages the atoms' charges, and gives any maximum of the density on a bond between two like atoms of a non-metal or metalloid to those atoms.", "Electrons between the atoms, as in an electride, count as an atom's unless the density has a maximum there.", "The remaining notes are on the crystal's structure and ground state.", "r²SCAN can choose the wrong magnetic order in a metal."], "caution": "The crystal's structure or ground state is in some doubt; see the notes after the results.", "structure": {"cell": {"a": 4.363, "b": 9.297, "c": 5.2}, "sites": [["Gd", "4c", 0, 0.3175, 0.25], ["Ru", "4a", 0, 0, 0], ["C", "8g", 0.1569, 0.5853, 0.25]], "relaxed_in": "r²SCAN", "starting_structure": "a calculated one from the Materials Project"}, "values": {"mean_charges_e": {"Gd": 1.69, "Ru": 0.05, "C": -0.87}, "mean_basin_volumes_Å3": {"Gd": 15.8, "Ru": 16.4, "C": 10.3}}, "ground_state": {"method": "r²SCAN", "program": "our DFT code", "energy_above_hull_meV_per_atom": 32, "magnetic_order": "ferrimagnetic", "kind_of_order_is_decided_in_this_method": false}, "notes_on_the_results": {"notes": ["The remaining notes are on the crystal's structure and ground state.", "Learned potentials relaxed some other structures of this formula and put them higher, and DFT didn't calculate them, so one may still be lower.", "The magnetic order is undecided, since the lowest states are too close to rank with confidence."]}, "run_times": {"this_property": ["Our DFT code, r²SCAN single point with Bader charges (8 atoms, 864 k-points, spin-polarised): 28 s on 16 vCPUs (AMD EPYC)."]}}